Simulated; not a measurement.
{"formula": "Cu7Ag", "space_group": "P4/mmm", "property": "electron–phonon coupling and superconductivity", "method": {"name": "Harmonic phonons and their coupling to the electrons by linear response in r²SCAN, without spin–orbit coupling, and then the isotropic Eliashberg equations, with an assumed μ* of 0.13, the conventional value (arXiv:cond-mat/9604124), which we take at the phonons' root mean square energy", "program": "dft", "known_error": "In our tests on 39 superconductors it gave 0.3 to 5.5 times the measured transition temperature, and typically 1.3 times, on 20 its λ was typically 1.5 times the value inferred from experiment, and a few metals that hardly superconduct, or don't, got transitions of up to 12 K."}, "notes": ["The mesh of phonons stands for a supercell 13 Å wide. The electrons' smearing of 0.4 eV, with which the phonons were calculated, can hide a weak charge-density wave. For the sums over the Fermi surface, the phonons and their coupling were interpolated onto a much denser mesh.", "A transition temperature of zero means that none was found down to 0.1 K."], "caution": "Some of these results are doubtful; see the notes after them.", "values": {"electron_phonon_coupling_lambda": 0.15, "lambda_by_the_element_that_moves": {"Cu": 0.12, "Ag": 0.02}, "three_lowest_branches_share_of_lambda_percent": 23, "most_strongly_coupled_share_of_the_zone_that_gives_half_of_lambda_percent": 44, "superconducting_temperature_K": 0.0, "superconducting_temperature_at_other_mu_star_K": {"0.10": 0, "0.16": 0}, "superconducting_temperature_anisotropic_K": 0.0, "sommerfeld_coefficient_with_phonon_enhancement_mJ_per_K2_per_mol_of_formula_units": 6.1, "states_of_both_spins_at_fermi_level_per_eV_per_atom": 0.28, "plasma_energy_eV": 8.7, "root_mean_square_fermi_speed_1e6_m_per_s": 1.12, "coupling_weighted_logarithmic_mean_phonon_energy_meV": 16, "coupling_weighted_root_mean_square_phonon_energy_meV": 19, "lambda_times_mean_square_phonon_energy_meV2": 51, "phonon_energy_below_which_half_of_lambda_lies_meV": 17, "highest_phonon_energy_meV": 31}, "structure": {"cell": {"a": 2.639, "c": 14.022}, "sites": [["Cu", "1a", 0, 0, 0], ["Cu", "2g", 0, 0, 0.238], ["Cu", "2h", 0.5, 0.5, 0.119], ["Cu", "2h", 0.5, 0.5, 0.3568], ["Ag", "1b", 0, 0, 0.5]], "relaxed_in": "r²SCAN", "starting_structure": "a calculated one from the Open Quantum Materials Database"}, "ground_state": {"method": "r²SCAN", "program": "dft", "energy_above_hull_meV_per_atom": 50, "magnetic_order": "none"}, "notes_on_the_results": {"notes": ["With an eighth of the points on the mesh for the Fermi surface, λ comes out within 1%. The full mesh's density of states is within 3% of the converged one. The phonons' own mesh wasn't refined. The phonons were calculated directly at none of the wavevectors that would double the primitive cell, so an instability there could be missed."]}, "run_times": {"this_property": ["r²SCAN single point, 2 runs (8 atoms): 9 s (98 k-points) and 27 s (900 k-points) on 4 vCPUs (Intel Xeon).", "r²SCAN relaxation (8 atoms, 392 k-points, 5 steps): 17 s on 4 vCPUs (Intel Xeon).", "r²SCAN DFPT electron–phonon coupling with its ground state, Boltzmann resistivity and Eliashberg equations (8 atoms, 675 k-points, 25-point q-mesh, 5,400-point fine k- and q-mesh): 16 min on 60 vCPUs (Intel Xeon).", "Together these used 16 vCPU-hours."]}}